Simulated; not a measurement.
{"formula": "TmAs", "space_group": "Fm-3m", "property": "relaxed structure and ground state", "method": {"name": "BLYP", "program": "our DFT code", "in_general": "The crystal is relaxed with density functional theory in our DFT code, a plane-wave PAW code, using BLYP, a GGA functional, with spin. DFT starts from a learned potential's guess (PET-MAD or PET-OMat) where that lies near the starting structure, and from the starting structure too where the guess goes far. A few collinear magnetic orders are tried wherever a moment survives, and the relaxation keeps the starting symmetry unless such an order lowers it. All this is at 0 K, for perfectly ordered crystals, without zero-point energy, spin–orbit coupling, a Hubbard U or long-range dispersion forces.", "caveats": ["Holding 4f in the core can leave false steps in formation energy against La and Lu, which keep it in the valence. We haven't measured them in BLYP. A frozen 4f shell overstates the lanthanides' contraction. In our r²SCAN tests against measured cells, insulators' volumes were typically 2% too large with Pr or Nd and 1 to 2% too small with Dy to Tm, against 0.5% too large with Y, La or Lu.", "Our PAW files hold the 4f electrons of Tm in the core, as those of a trivalent ion, so its 4f moments and levels are left out unless a method treats that shell by name."]}, "notes": ["Tm is calculated as trivalent, with its 4f electrons held in the core, so their moment and levels are left out. Its PAW file is pslibrary's, regenerated by Quantum ESPRESSO 7.5's atomic code with an added f projector that was set by agreement with VASP.", "Holding 4f in the core can leave false steps in formation energy against La and Lu, which keep it in the valence. We haven't measured them in BLYP. A frozen 4f shell overstates the lanthanides' contraction. In our r²SCAN tests against measured cells, insulators' volumes were typically 2% too large with Pr or Nd and 1 to 2% too small with Dy to Tm, against 0.5% too large with Y, La or Lu."], "values": {"volume_Å3_per_atom": 24.74, "density_g_per_cm3": 8.18, "formation_energy_eV_per_atom": -1.497, "band_gap_eV": 0.0, "magnetic_order_without_4f_moments": "none"}, "structure": {"cell": {"a": 5.828}, "sites": [["Tm", "4a", 0, 0, 0], ["As", "4b", 0.5, 0.5, 0.5]], "relaxed_in": "BLYP", "starting_structure": "a measured one from the Crystallography Open Database", "before_relaxation": {"space_group": "Fm-3m", "cell": {"a": 5.711}, "sites": [["Tm", "4a", 0, 0, 0], ["As", "4b", 0.5, 0.5, 0.5]]}}, "measured": ["Measured at an unlisted temperature: a = 5.711 Å (Wyckoff, Crystal Structures, volume 1, 1963; COD 9008750). The relaxed volume is 6.3% larger."], "notes_on_the_results": {"notes": ["Relaxed TmAs: space group Fm-3m, 2 atoms in the primitive cell, 24.74 Å³ per atom, 8.18 g/cm³", "Neighbours: Tm has 6 As at 2.91 Å [TmAs₆ octahedron]. As has 6 Tm at 2.91 Å.", "Formation energy: −1.497 eV per atom, from hcp Tm (space group P6_3/mmc) and grey As (space group R-3m).", "Magnetism: no moments. No lower state came from starting with parallel spins. Tm's 4f moment is left out, since its 4f electrons are held in the core.", "Band gap (BLYP): none, as the valence and conduction bands overlap, by at least 0.65 eV. The density of states at the Fermi level, averaged over about 0.1 eV, is 0.09 per eV per atom."]}, "run_times": {"this_calculation": ["Our DFT code, BLYP single point, 4 runs (2 atoms): from 1 s (6×6×6 k-mesh, spin-polarised) to 3 s (10×10×10 k-mesh, spin-polarised, light settings) on 4 vCPUs, summing to 7 s.", "Our DFT code, BLYP relaxation, 2 runs (2 atoms): 7 s (2,000 k-points, 7 steps) and 10 s (16×16×16 k-mesh, 4 steps) on 4 vCPUs.", "Our DFT code, BLYP single point with band energies, 3 runs (2 atoms, 1,024 k-points): from 2 s (bands at 145 k-points) to 5 s (bands at 11 k-points) on 4 vCPUs, summing to 10 s.", "Together these used 2.3 vCPU-minutes."]}}